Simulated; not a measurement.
{"formula": "Sr5AgZn4", "space_group": "P4/mmm", "property": "relaxed structure and formation energy", "method": {"name": "r²SCAN", "program": "dft", "known_error": "On alloys and other crystals with few anions or none in our tests, it missed measured formation enthalpies by 0.05 eV per atom and volumes by 1.5% on average. Its competing phases and elements may have used any of our builds. Put on one zero, their energies agreed within 0.13 meV per atom in nine of ten, but about one magnetic run in fifty ended in another state."}, "notes": ["A learned potential took the relaxation's first steps, and DFT finished it. No distortion of lower symmetry was looked for, except any that an order of spins or orbitals brings, so the crystal may be unstable against one.", "The hull is built from a list of measured and predicted phases of these elements, in the same method. Most of those were relaxed by a learned potential and then loosely by DFT, which in a few left the potential's cell as it was.", "In our tests the cohesive energies of 22 transition metals missed by 0.4 eV per atom on average, and a compound carries its elements' errors in proportion.", "The states at the Fermi level are averaged over about 0.1 eV.", "A label such as Sr1 counts that element's sites, in the structure's order.", "The formation energy is relative to fcc Sr (ferromagnetic in r²SCAN, unlike the real metal; the moments lower that metal by about 8 meV per Sr atom), fcc Ag and hcp Zn.", "Our list of phases has no other structure of this formula, so none was compared."], "structure": {"cell": {"a": 3.886, "c": 19.457}, "sites": [["Sr", "1a", 0, 0, 0], ["Sr", "2g", 0, 0, 0.1994], ["Sr", "2g", 0, 0, 0.3985], ["Ag", "1d", 0.5, 0.5, 0.5], ["Zn", "2h", 0.5, 0.5, 0.0999], ["Zn", "2h", 0.5, 0.5, 0.2987]], "relaxed_in": "r²SCAN", "before_relaxation": {"source": "a calculated one from the Alexandria database", "space_group": "P4/mmm", "cell": {"a": 3.884, "c": 19.846}, "sites": [["Sr", "1a", 0, 0, 0], ["Sr", "2g", 0, 0, 0.1991], ["Sr", "2g", 0, 0, 0.3987], ["Ag", "1d", 0.5, 0.5, 0.5], ["Zn", "2h", 0.5, 0.5, 0.0996], ["Zn", "2h", 0.5, 0.5, 0.2993]]}}, "values": {"formation_energy_eV_per_atom": -0.174, "energy_above_hull_meV_per_atom": 44, "cohesive_energy_eV_per_atom": 1.95, "band_gap_eV": 0.0, "states_at_fermi_level_per_eV_per_atom": 0.71, "unenhanced_sommerfeld_coefficient_mJ_per_K2_per_mol_of_atoms": 1.68, "density_g_per_cm3": 4.56, "volume_Å3_per_atom": 29.38, "magnetic_order": "none", "dimensions_of_bonding": 3, "is_polar": false, "nearest_neighbours_Å": {"Sr–Zn": 3.36, "Sr–Ag": 3.38}, "neighbours": {"Sr1": "8 Zn at 3.37 Å and 6 Sr (2 at 3.88 and 4 at 3.89 Å)", "Sr2": "8 Zn at 3.36 Å and 6 Sr (1 at 3.87, 1 at 3.88 and 4 at 3.89 Å)", "Sr3": "4 Zn at 3.36 Å, 4 Ag at 3.38 Å and 6 Sr (1 at 3.87, 4 at 3.89 and 1 at 3.95 Å)", "Ag": "8 Sr at 3.38 Å", "Zn1": "8 Sr (4 at 3.36 and 4 at 3.37 Å)", "Zn2": "8 Sr at 3.36 Å"}, "shortest_distances_of_other_pairs_Å": {"Zn–Zn": 3.87, "Ag–Ag": 3.89, "Ag–Zn": 3.92}, "lowest_mixture_of_other_formulas": [{"formula": "SrZn", "space_group": "Pnma", "share_of_atoms": 0.733, "formation_energy_eV_per_atom": -0.201, "structure_is_from": "the Materials Project"}, {"formula": "Sr4Ag3Zn", "space_group": "Pmm2", "share_of_atoms": 0.267, "formation_energy_eV_per_atom": -0.267, "structure_is_from": "OQMD"}], "energy_above_that_mixture_meV_per_atom": 44}, "notes_on_the_results": {"notes": ["The relaxed crystal is itself among the listed phases, one from Alexandria.", "No lower state came from starting with parallel or opposed spins."]}, "run_times": {"relaxation_and_ground_state": ["The learned potential PET-MAD, first guess at the structure, which DFT may not use (10 atoms): 14 s on 4 vCPUs (AMD EPYC).", "r²SCAN single point, 10 runs (10 atoms): from 10 s (128 k-points, light settings) to 29 s (128 k-points, spin-polarised, light settings) on 4 vCPUs, summing to 3.1 min.", "r²SCAN single point, 2 runs (20 atoms, spin-polarised, light settings): 11 s (81 k-points) and 14 s (64 k-points) on 16 vCPUs (AMD EPYC).", "r²SCAN relaxation, 2 runs (10 atoms, 4 steps): 9 s (128 k-points) and 13 s (324 k-points) on 16 vCPUs (AMD EPYC).", "r²SCAN single point with band energies (10 atoms, 144 k-points, bands at 111 k-points): 9 s on 16 vCPUs (AMD EPYC).", "Together these used 28 vCPU-minutes."]}}